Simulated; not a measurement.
{"formula": "Sr2DyPuO6", "space_group": "P2_1/c", "property": "magnetic ground state among collinear orders", "method": {"name": "r²SCAN+U (U = 1 eV on Pu)", "program": "our DFT code", "known_error": "Our tests don't give its error for the magnetic order of a compound of Np or Pu, and it can choose the wrong order, or give one to a crystal that really has none."}, "notes": ["The moments are spins alone, and a site's is that within a sphere whose radius is about 0.4 of its atom's shortest bond.", "A label such as O2 counts that element's sites, in the structure's order.", "Dy is calculated as trivalent, with its 4f electrons held in the core, so their moment and levels are left out. Its PAW file is pslibrary's, regenerated with an added f projector that was set by agreement with VASP.", "The moments on plutonium are the spins alone, without the orbital moment, which opposes the spin and is usually as large or larger. The real moments on plutonium, and their order, may be quite different, or they may vanish.", "VASP's runs for spin–orbit coupling didn't start from the ground state's filling of the orbitals, and with a U they may have ended in others.", "The ground state's values with spin–orbit coupling are our DFT code's without it, plus the changes that VASP finds in r²SCAN+U, since our DFT code can't add it with our PAW files that hold 4f electrons in the core."], "caution": "Some of these results are doubtful; see the notes after them.", "structure": {"cell": {"a": 5.934, "b": 6.059, "c": 10.326, "beta": 125.09}, "sites": [["Sr", "4e", 0.261, 0.044, 0.7492], ["Dy", "2a", 0, 0, 0], ["Pu", "2d", 0.5, 0, 0.5], ["O", "4e", 0.1585, 0.0365, 0.2569], ["O", "4e", 0.2624, 0.6992, 0.0507], ["O", "4e", 0.357, 0.2126, 0.0547]], "relaxed_in": "r²SCAN+U (U = 1 eV on Pu)", "starting_structure": "a calculated one from the Alexandria database"}, "values": {"magnetic_order_without_4f_moments": "antiferromagnetic", "kind_of_order_is_decided_in_this_method": true, "net_moment_without_4f_moments_μB_per_formula_unit": 0.0, "site_moments_without_4f_moments_μB": {"Pu": [2.77, -2.77], "O2": [0.03, -0.03], "O3": [0.03, -0.03]}, "with_spin_orbit": {"sizes_of_spin_moments_without_4f_moments_μB": {"Pu": 2.67}}, "without_it_on_the_same_k_points": {"sizes_of_spin_moments_without_4f_moments_μB": {"Pu": 2.81}}, "list_of_orders": [{"order": "the ground state's order (spins opposed in all of the Pu–Pu pairs at 5.93 Å, half at 5.99 Å and none at 6.06 Å)", "energy_meV_per_magnetic_atom": -1.0}, {"order": "spins opposed in none of the Pu–Pu pairs at 5.93 Å, half at 5.99 Å and all at 6.06 Å", "energy_meV_per_magnetic_atom": -0.5}, {"order": "spins opposed in none of the Pu–Pu pairs at 5.93 Å, half at 5.99 Å and none at 6.06 Å", "energy_meV_per_magnetic_atom": -0.4}, {"order": "spins opposed in all of the Pu–Pu pairs at 5.93 Å, half at 5.99 Å and all at 6.06 Å", "energy_meV_per_magnetic_atom": -0.3}, {"order": "parallel spins", "energy_meV_per_magnetic_atom": 0}]}, "ground_state": {"method": "r²SCAN+U", "program": "our DFT code", "energy_above_hull_meV_per_atom": 0}, "notes_on_the_results": {"notes": ["The values with spin–orbit coupling rest on a further run, with no atom moved and the spins started along c. All the others leave it out. That run, and the one without it on the same k-points, are VASP's in r²SCAN+U, since our DFT code can't add it with our PAW files that hold 4f electrons in the core. VASP's hold them there too. A small change in an actinide's spin doesn't show that the coupling matters little.", "By their coarse meshes of k-points, the list's energies can be several meV off.", "Spins are opposed in all of the Pu–Pu pairs at 5.93 Å and in half at 5.99 Å. The spins form alternating (1 0 −2) layers, 4.9 Å apart.", "This is the lowest state found from nine collinear starts. The list's distances and energies, per Pu, are from rougher runs with fewer k-points, on the structure relaxed from parallel spins. With the full k-points, and relaxed only where that promised a gain, this state lies 0.9 meV per Pu below parallel spins. Relaxing this order promised next to no gain, so its structure is the one to which the parallel start relaxed. The list leaves out further states, from +1.1 up.", "The electrons with a U may settle in several states, and this is the lowest that a search found in this cell."]}}